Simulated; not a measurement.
{"formula": "Y2Sn3", "space_group": "P4/m", "property": "Bader charges", "method": {"name": "r²SCAN, with Bader's analysis of the density", "program": "our DFT code", "known_error": "In our tests on over 100 crystals, our DFT code's and VASP's mean charges of an element differed by 0.01 e in the median, and by about 0.3 e at most, in perchlorates, where our DFT code's match a calculation with all the electrons."}, "notes": ["Sites are numbered by element in the order of the structure's list, and are given only where an element's atoms differ by 0.05 e or more.", "A Bader charge is not an oxidation state: in a salt it's usually smaller, and in an alloy it also counts how the atoms share the space.", "Our own script averages the atoms' charges, and gives any maximum of the density on a bond between two like atoms of a non-metal or metalloid to those atoms.", "Electrons between the atoms, as in an electride, count as an atom's unless the density has a maximum there.", "The values leave out spin–orbit coupling."], "values": {"mean_charges_e": {"Y": 1.48, "Sn": -0.99}, "charges_of_unlike_sites_e": {"Sn1": -0.69, "Sn2": -1.01, "Sn3": -1.06}, "mean_basin_volumes_Å3": {"Y": 17.6, "Sn": 32.5}}, "structure": {"cell": {"a": 7.65, "c": 4.535}, "sites": [["Y", "4j", 0.1933, 0.349, 0], ["Sn", "1a", 0, 0, 0], ["Sn", "1d", 0.5, 0.5, 0.5], ["Sn", "4k", 0.1044, 0.667, 0.5]], "relaxed_in": "r²SCAN", "starting_structure": "a calculated one from the Alexandria database"}, "ground_state": {"method": "r²SCAN", "program": "our DFT code", "energy_above_hull_meV_per_atom": 54, "magnetic_order": "none"}, "notes_on_the_results": {"notes": ["The remaining notes are on the crystal's structure and ground state.", "Another structure of this formula, one built by analogy with a form of Ce₂Sn₃, in space group P-1, lies 20 meV per atom below the crystal."]}, "run_times": {"this_property": ["Our DFT code, r²SCAN single point with Bader charges (10 atoms, 350 k-points): 30 s on 4 vCPUs (AMD EPYC)."]}}